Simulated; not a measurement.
{"formula": "Zr3NiN", "space_group": "Cmcm", "property": "plasma frequency and Fermi velocity", "method": {"name": "r²SCAN", "program": "The DFT code and BoltzTraP2 26.3.1", "known_error": "In our tests on 28 metals, its plasma frequencies missed the measured ones by 13% in the median and were mostly too high, most of all in the magnets Fe and FeSn, at 1.7 and 2.6 times the measured."}, "notes": ["BoltzTraP2 interpolated the bands from 238 irreducible k-points. The sums over the Fermi surface are at 300 K, without spin–orbit coupling. The plasma frequency is Drude's, unscreened. All electrons are taken to have one mean free path λ, which isn't calculated. Correlations that make electrons heavier are left out."], "structure": {"cell": {"a": 3.309, "b": 11.093, "c": 8.8}, "sites": [["Zr", "4c", 0, 0.0648, 0.25], ["Zr", "8f", 0, 0.3684, 0.0616], ["Ni", "4c", 0, 0.7511, 0.25], ["N", "4a", 0, 0, 0]], "relaxed_in": "r²SCAN", "starting_structure": "a calculated one from the Alexandria database"}, "values": {"plasma_frequency_eV": 3.3, "rms_fermi_velocity_1e5_m_per_s": 3.82, "resistivity_times_mean_free_path_1e-16_ohm_m2": 17.7, "lowest_plasma_frequency_eV": 2.76, "highest_plasma_frequency_eV": 3.66, "resistivity_times_mean_free_path_along_best_axis_1e-16_ohm_m2": 14.8, "resistivity_times_mean_free_path_along_worst_axis_1e-16_ohm_m2": 25.8}, "ground_state": {"method": "r²SCAN", "program": "dft", "energy_above_hull_meV_per_atom": 0, "magnetic_order": "none"}, "notes_on_the_results": {"notes": ["The plasma frequency is 3.66 eV along a, 3.39 along b and 2.76 along c, with a root mean square of 3.30. On their own k-mesh, these sums have 0.46 states per eV and atom at the Fermi level.", "The resistivity times λ is 14.8 × 10⁻¹⁶ Ω m² along a, 15.9 along b and 25.8 along c, with a harmonic mean of 17.7."]}, "run_times": {"this_property": ["r²SCAN single point with band energies, 3 runs (10 atoms, 288 k-points): from 9 s (bands at 96 k-points) to 17 s (bands at 320 k-points) on 16 vCPUs (AMD EPYC), summing to 38 s.", "BoltzTraP2, band interpolation and Boltzmann transport, 2 runs (10 atoms, 7 bands): 4 s (96 irreducible k-points) and 4 s (238 irreducible k-points) on 4 vCPUs (AMD EPYC).", "Together these used 11 vCPU-minutes."]}}